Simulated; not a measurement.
{"property": "capture of carriers at a defect's level", "host": "α-Al₂O₃", "formula": "Al2O3", "space_group": "R-3c", "defect": "C on a site of Al next to Zr on a site of Al", "symbol": "C_Al–Zr_Al", "level": "(+1/0)", "method": "Every value is calculated by DFT, and not measured, in our plane-wave PAW DFT code. Each is under its method's name: the screened hybrid HSE06; DD-r²SCAN, which is r²SCAN with a share of 1/ε∞ = 0.322 of unscreened exact exchange; the middle-range hybrid HISS; or plain r²SCAN, whose gap is too narrow. The cell has 190 sites, on r²SCAN's lattice, with one mean-value k-point and smooth cutoffs centred on 510 eV (HSE06 and HISS) and 540 eV (DD-r²SCAN and r²SCAN). Each charge's start came from a search of many sites, shapes and spins in r²SCAN and HSE06, on an earlier build. HSE06 relaxed those starts. To find two states that a downhill path joins, one charge's structure is then given the other charge and relaxed. Each method relaxed both states at those spins, and followed each along the line through the minima, with closed shells kept unpolarised. Lower electronic states were searched for at both minima's structures, and not at the other points. The points take a looser SCF tolerance than the default, which moved a test's energy by under 0.2 meV. Where the carrier leaves its orbital on the defect, the difference of the two curves is extended as a straight line. Levels have Kumagai and Oba's correction (Phys. Rev. B 89, 195205), and count from that method's own band edges. The ions beyond the cell are added, as a second vibration that a point charge displaces, to the relaxation energies, Huang–Rhys factors, light, barriers and cross-sections. Cross-sections follow Alkauskas, Yan and Van de Walle (Phys. Rev. B 90, 075202), on each method's anharmonic curves. All take HSE06's electron–phonon coupling with the bands within 26 meV of the edge, uncorrected for the cell's charge, and a point charge's Sommerfeld factor at HSE06's harmonic mean mass. That analysis is by our own code. There is no spin–orbit coupling, dispersion term, vibrational entropy or narrowing of the gap by vibrations.", "lab_check": {"result": "This kind missed most of the marks that were set before it was compared with measurements. Only its levels passed. The figures are HSE06's, mostly for Si, Ge and GaN, and no gate oxide or silicon nitride was checked.", "levels": "Passed in HSE06 and DD-r²SCAN, and missed in the other two. 55 of 57 were found, and missed by 0.13 eV on average (10% of the gap), and by up to 0.67. DD-r²SCAN's missed by 0.13, HISS's by 0.18 and r²SCAN's by 0.28. Differences within a host missed by 0.14 eV, which is 90% of their mean size, though those over 0.2 eV had the right sign in 93% of pairs. The only three in oxides (Ga₂O₃ and ZnO) were all about 0.4 eV too shallow (34 to 71% of their depth). HSE06's gaps of GaN and AlN are 8% too narrow, and the other hybrids' 5 to 16% too wide. Oxides' gaps may be further off.", "relaxation_energies": "Missed. 20 were too large by 0.17 eV on average (53% of the measured mean), as an offset and not a factor, and the other hybrids' were larger still. In GaN about 0.07 eV of that comes from how the measured ones are defined. Changes within a host were good to 28%, and those over 0.1 eV had the right sign in 96% of pairs. Ten phonon energies were 37% too low, largely as they leave out the ions beyond the cell.", "light": "Missed. All 16 energies were too low, by 0.45 eV on average (17%; DD-r²SCAN's missed by 12% and HISS's by 11%) and by up to 1.3 in ZnO, though changes over 0.2 eV within a host all had the right sign. Ten widths in GaN were within 11% on average, but their order was unreliable.", "cross_sections": "Missed badly. 30 of 44 got a value. The 16 that release under three times their relaxation energy were off by a median factor of 10, and by up to 10⁵. The other 14 were off by a median factor of about 6,000, and by up to 10¹⁰ or more, nearly all too low, as were all 7 at attractive centres.", "barriers": "Missed. The cross-sections' own had a value for only 11, which missed by 0.02 eV on average, or as much as their size. Of the 16 classical barriers on the curves, 8 were under 0.1 eV, and the rest were 0.12 to 2.3 eV. So a high barrier or a small cross-section here doesn't show that the real capture is slow."}, "known_error": "A random sample, of 69 levels of 25 defects, was repeated in HSE06 in a cell about twice as large, at one k-point. In gaps over 2 eV the levels moved by 0.3% of the gap on average, the relaxation energies by 1.5% of their mean and the barriers by 5% of theirs. In narrower gaps those were 1.3%, 7% and 27%, the last mostly in a few cases. Cross-sections typically moved under twofold, but at worst by over 10⁵ (in Ge). By the later, fuller set of those repeats, about one in nine distances between the minima, and one in seven Huang–Rhys factors, moved by 10% or more. Searching 26 crossings in all coordinates changed their barriers by about 20% of their mean, and lowered 5 by over 0.1 eV. In a small cell, VASP's HSE06 repeated 172 sums of the two relaxation energies to 0.3% of their mean in the wider gaps, and to 0.5% in the narrower. In one more it ended in another electronic state, and was 55% higher. A barrier that rests on an extended curve is rough. Searching 61 defects again, with three times the random moves, found a lower state at 7 of their 183 stable charges (4%).", "definitions": "Q is the mass-weighted distance along the straight line from the higher charge's minimum (x = 0) to the lower's (x = 1). A charge's relaxation energy is its energy at the other's structure above its own minimum. Its phonon energy is from the cell's curvature along Q about that minimum, and its Huang–Rhys factor counts the phonons in its relaxation. A barrier on the curves is the least classical energy at which the two states meet, with the carrier at its band's edge. Tunnelling or a crossing off the line can make a real activation energy far lower, and a repulsive centre's field adds to it. Marcus's is (released − λ)²/4λ, for the mean relaxation energy λ, where the two are within twofold. A capture is inverted if it releases more than the final charge's relaxation energy. Light's energies are vertical ones, between the level and that band's edge. They're given where they lie in the gap and both charges keep the carrier on the defect, and don't show that it glows. A width is at half height, for a Gaussian. It takes one vibration along the line for all those in the cell, and so is narrower than they would give wherever soft and stiff ones both take part. A cross-section is for direct capture by many phonons alone, into one final structure, and is the coefficient over √(3kT/m), with the density-of-states mass. It leaves out capture through excited or hydrogen-like states, other vibrations, Auger capture and light, so a real one can be far larger. The carrier is taken to be in its band, though many oxides trap holes by themselves. A host's atom between the sites, with an empty site beside it, has sometimes just swung aside by about 1 Å, with its bonds whole. A small v is a vacancy.", "notes_with_values_in_HSE06_unless_they_name_another_method": ["Some of these results are doubtful; see the notes after them."], "band_gap_eV": {"HSE06": 8.11, "DD-r²SCAN": 10.15, "HISS": 9.45, "r²SCAN": 7.15}, "level_above_valence_band_eV": {"HSE06": 4.42, "DD-r²SCAN": 5.67, "HISS": 5.22, "r²SCAN": 3.56}, "distance_between_the_minima_u½Å": {"HSE06": 3.71, "DD-r²SCAN": 3.85, "HISS": 3.87, "r²SCAN": 3.61}, "longest_move_of_an_atom_Å": {"HSE06": 0.33, "DD-r²SCAN": 0.34, "HISS": 0.34, "r²SCAN": 0.32}, "part_of_each_relaxation_energy_from_ions_beyond_the_cell_eV": 0.39, "states": [{"charge": 1, "net_spin_μB": 1, "structure_in_HSE06": "One C lies 0.66 Å from a 6-fold site of Al, with 3 O at 1.39 Å. One Zr lies on a 6-fold site of Al, with 6 O at 2.00 to 2.10 Å. Those two atoms are 3.07 Å apart.", "relaxation_energy_eV": {"HSE06": 2.41, "DD-r²SCAN": 2.65, "HISS": 2.64, "r²SCAN": 2.31}, "phonon_energy_meV": {"HSE06": 33, "DD-r²SCAN": 33, "HISS": 33, "r²SCAN": 33}, "Huang_Rhys_factor": {"HSE06": 65.0, "DD-r²SCAN": 71.0, "HISS": 72.0, "r²SCAN": 61.0}}, {"charge": 0, "net_spin_μB": 0, "structure_in_HSE06": "One C lies 0.34 Å from a 6-fold site of Al, with 3 O at 1.49 Å and 1 Zr at 2.43 Å. One Zr lies 0.56 Å from a 6-fold site of Al, with 6 O at 1.97 to 2.24 Å and 1 C at 2.43 Å. Those two atoms are 2.43 Å apart.", "relaxation_energy_eV": {"HSE06": 2.61, "DD-r²SCAN": 2.81, "HISS": 2.78, "r²SCAN": 2.56}, "phonon_energy_meV": {"HSE06": 46, "DD-r²SCAN": 46, "HISS": 46, "r²SCAN": 46}, "Huang_Rhys_factor": {"HSE06": 52.0, "DD-r²SCAN": 56.0, "HISS": 56.0, "r²SCAN": 50.0}}], "electron_capture": {"reaction": "C_Al–Zr_Al(+1) + e⁻ → C_Al–Zr_Al(0)", "centre": "attractive", "energy_released_eV": {"HSE06": 3.7, "DD-r²SCAN": 4.48, "HISS": 4.22, "r²SCAN": 3.59}, "Marcus's_barrier_eV": {"HSE06": 0.14, "DD-r²SCAN": 0.28, "HISS": 0.21, "r²SCAN": 0.14}, "emitted_light_eV": {"HSE06": 1.09, "DD-r²SCAN": 1.67, "HISS": 1.44, "r²SCAN": 1.03}, "its_width_at_0_K_eV": {"HSE06": 0.74, "DD-r²SCAN": 0.76, "HISS": 0.75, "r²SCAN": 0.73}, "absorbed_light_that_frees_the_carrier_eV": {"HSE06": 6.1, "DD-r²SCAN": 7.13, "HISS": 6.86, "r²SCAN": 5.89}, "doubts_on_the_cross_section": "With the coupling at C_Al–Zr_Al(+1) instead, HSE06 gives 1.7e-17 cm². An attractive centre often captures much faster through its hydrogen-like states.", "direct_multiphonon_cross_section_at_300_K_cm²": {"HSE06": 5.5e-15, "DD-r²SCAN": 4.5e-17, "HISS": 3.7e-16, "r²SCAN": 7.3e-15}, "its_range_among_the_hybrids_in_decades": 2.1, "in_HSE06": {"coupling_eV_per_u½Å": 0.046, "coupling_taken_at": "C_Al–Zr_Al(0)", "Sommerfeld_factor_at_300_K": 10.0, "coefficient_at_300_K_cm³_per_s": 1e-07, "cross_section_cm²": {"150 K": 4.5e-15, "450 K": 7.8e-15}, "its_activation_energy_near_300_K_eV": 0.02}}, "hole_capture": {"reaction": "C_Al–Zr_Al(0) + h⁺ → C_Al–Zr_Al(+1)", "centre": "neutral", "energy_released_eV": {"HSE06": 4.42, "DD-r²SCAN": 5.67, "HISS": 5.22, "r²SCAN": 3.56}, "Marcus's_barrier_eV": {"HSE06": 0.36, "DD-r²SCAN": 0.79, "HISS": 0.58, "r²SCAN": 0.13}, "emitted_light_eV": {"HSE06": 2.01, "DD-r²SCAN": 3.02, "HISS": 2.58, "r²SCAN": 1.26}, "its_width_at_0_K_eV": {"HSE06": 0.76, "DD-r²SCAN": 0.8, "HISS": 0.8, "r²SCAN": 0.73}, "absorbed_light_that_frees_the_carrier_eV": {"HSE06": 7.03, "DD-r²SCAN": 8.48, "HISS": 8.0, "r²SCAN": 6.12}, "doubts_on_the_cross_section": "With the coupling at C_Al–Zr_Al(0) instead, HSE06 gives 2.5e-21 cm².", "direct_multiphonon_cross_section_at_300_K_cm²": {"HSE06": 4.9e-20, "DD-r²SCAN": "under 1e-24", "HISS": 1.8e-22, "r²SCAN": 4.7e-17}, "in_HSE06": {"coupling_eV_per_u½Å": 0.025, "coupling_taken_at": "C_Al–Zr_Al(+1)", "Sommerfeld_factor_at_300_K": 1.0, "coefficient_at_300_K_cm³_per_s": 3.9e-13, "cross_section_cm²": {"150 K": 2e-20, "450 K": 1.8e-19}, "its_activation_energy_near_300_K_eV": 0.06}}, "agreement_between_methods": {"the_level_lies": {"in the gap's upper half": "HSE06, DD-r²SCAN and HISS", "in the gap's lower half": "r²SCAN"}, "the_lower_barrier_on_the_curves_is": {"the electron's": "HSE06, DD-r²SCAN, HISS and r²SCAN"}, "the_electron's_capture_is": {"inverted": "HSE06, DD-r²SCAN, HISS and r²SCAN"}, "the_hole's_capture_is": {"inverted": "HSE06, DD-r²SCAN, HISS and r²SCAN"}, "range_of_λ_among_the_hybrids_as_percent_of_its_mean": 8}, "atoms_in_HSE06": {"orbital_that_takes_the_carrier": "By Löwdin's projections at x = 0.5 and one k-point, which can make like atoms differ, it has 53% on C1 (mostly p), 12% on Zr1 (mostly d), 6% on O1 (mostly p), 6% on O2 (mostly p) and 6% on O3 (mostly p), and 0% on the half of the atoms that is furthest from the defect.", "bonds_and_near_distances_that_change_most_Å_from_+1_to_0": ["C1–Zr1 3.071 → 2.428", "O7–Zr1 2.096 → 2.242", "O9–Zr1 2.096 → 2.242", "O8–Zr1 2.096 → 2.242", "O1–C1 1.389 → 1.493", "O3–C1 1.389 → 1.493"], "columns": "atom | place at x = 0, in Å from the defect's middle | move to x = 1, in Å | moments at x = 0 and 1, in μB | Bader charges likewise", "nearest_atoms": ["C1 | 0.00 0.00 1.54 | 0.00 0.00 -0.32 | 0.54 0.00 | 1.64 0.98", "Zr1 | 0.00 0.00 -1.54 | 0.00 0.00 0.33 | 0.03 0.00 | 2.73 2.62", "O1 | 1.36 -0.06 1.79 | 0.04 -0.02 -0.07 | 0.09 0.00 | -1.43 -1.43", "O2 | -0.63 1.21 1.79 | 0.00 0.04 -0.07 | 0.09 0.00 | -1.43 -1.43", "O3 | -0.74 -1.15 1.79 | -0.04 -0.02 -0.07 | 0.09 0.00 | -1.43 -1.43", "O4 | 0.82 -1.50 -0.50 | 0.09 -0.11 -0.04 | 0.02 0.00 | -1.57 -1.56", "O5 | 0.89 1.46 -0.50 | 0.05 0.14 -0.04 | 0.02 0.00 | -1.57 -1.56", "O6 | -1.71 0.04 -0.50 | -0.14 -0.03 -0.04 | 0.02 0.00 | -1.57 -1.56", "O7 | 1.77 0.13 -2.66 | -0.02 0.02 0.05 | 0.00 0.00 | -1.64 -1.66", "O8 | -0.99 1.47 -2.66 | -0.01 -0.03 0.05 | 0.00 0.00 | -1.63 -1.66", "O9 | -0.77 -1.59 -2.66 | 0.03 0.01 0.05 | 0.00 0.00 | -1.64 -1.66"]}, "curves_in_HSE06": {"columns": "x | Q in u½Å | the cell's energy in eV above its own minimum, of C_Al–Zr_Al(+1) | of C_Al–Zr_Al(0). Brackets mark a point that the curve leaves out, as one charge's electrons are changing their state there or before it, and a dash one that wasn't obtained.", "points": ["-1.42 | -5.25 | 2.605 | –", "-0.98 | -3.63 | 1.357 | (5.499)", "-0.61 | -2.24 | 0.569 | 4.300", "-0.27 | -1.02 | 0.126 | 3.171", "0.00 | 0.00 | 0.000 | 2.215", "0.25 | 0.93 | 0.114 | 1.391", "0.50 | 1.85 | 0.470 | 0.688", "0.75 | 2.78 | 1.093 | 0.191", "1.00 | 3.71 | 2.011 | 0.000", "1.22 | 4.52 | 3.097 | 0.183", "1.39 | 5.16 | 4.144 | 0.631", "1.56 | 5.80 | (5.401) | 1.435", "1.73 | 6.42 | (6.861) | 2.643"]}, "host_crystal": {"primitive_cell_Å": ["-4.7596 0.0000 0.0000", "2.3798 -4.1219 0.0000", "-2.3798 1.3740 4.3321"], "supercell_matrix": [[-2, -3, -1], [0, 2, -1], [3, 0, -1]], "nearest_image_Å": 12.7, "means_over_directions_in_r²SCAN": {"optical_permittivity": 3.1, "static_permittivity": 10.1, "mean_longitudinal_optical_phonon_meV": 108}, "masses_of_one_band_and_valley_in_HSE06": {"electron": {"density_of_states": 0.38, "harmonic_mean": 0.38}, "hole": {"density_of_states": 2.1, "harmonic_mean": 0.9}}}, "notes_on_the_results": {"notes_with_values_in_HSE06_unless_they_name_another_method": ["C_Al–Zr_Al(+1) is never the lowest charge (a negative U), by at least 0.14 eV: +2 and 0 are equal at 4.21 eV from the valence band's edge.", "This C_Al–Zr_Al(0) lies 0.35 eV above the lowest that was found at that charge, and so is metastable. The level between the two charges' lowest states is at 4.07 eV from the valence band's edge."]}, "run_times": ["HSE06 relaxation and search for lower electronic states in our DFT code, 4 runs (190 atoms): 19 to 29 s each on one H100.", "HSE06 in our DFT code: both charges' relaxations, the points of both curves, and the searches for lower electronic states (190 atoms): 251 s on one H100.", "HSE06 relaxation of the perfect supercell, and band edges in the primitive cell, in our DFT code (190 atoms): 22 s on one H200.", "HSE06 electron–phonon couplings with the band edges in our DFT code (190 atoms): 101 s on one H100.", "DD-r²SCAN in our DFT code: both charges' relaxations, the points of both curves, and the searches for lower electronic states (190 atoms): 280 s on one H100.", "DD-r²SCAN relaxation of the perfect supercell, and band edges in the primitive cell, in our DFT code (190 atoms): 14 s on one H200.", "HISS in our DFT code: both charges' relaxations, the points of both curves, and the searches for lower electronic states (190 atoms): 214 s on one H100.", "HISS relaxation of the perfect supercell, and band edges in the primitive cell, in our DFT code (190 atoms): 28 s on one H200.", "r²SCAN in our DFT code: both charges' relaxations, the points of both curves, and the searches for lower electronic states (190 atoms): 746 s on 32 vCPUs (AMD EPYC 9755).", "r²SCAN relaxation of the perfect supercell, and band edges in the primitive cell, in our DFT code (190 atoms): 12 s on 32 vCPUs (AMD EPYC)."]}